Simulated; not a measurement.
{"formula": "LaCe3N4", "space_group": "Cmmm", "property": "relaxed structure and formation energy", "method": {"name": "r²SCAN", "program": "dft", "known_error": "On compounds other than oxides and halides in our tests, it missed measured formation enthalpies by 0.06 eV per atom and volumes by 1.6% on average. Its competing phases and elements may have used any of our builds. Put on one zero, their energies agreed within 0.13 meV per atom in nine of ten, but about one magnetic run in fifty ended in another state."}, "notes": ["A learned potential took the relaxation's first steps, and DFT finished it. No distortion of lower symmetry was looked for, except any that an order of spins or orbitals brings, so the crystal may be unstable against one.", "The hull is built from a list of measured and predicted phases of these elements, in the same method. Most of those were relaxed by a learned potential and then loosely by DFT, which in a few left the potential's cell as it was.", "The states at the Fermi level are averaged over about 0.1 eV.", "A label such as Ce1 counts that element's sites, in the structure's order.", "The formation energy is relative to double hcp La, fcc Ce and N₂ molecules.", "Our list of phases has no other structure of this formula, so none was compared.", "r²SCAN leaves the 4f electron of trivalent Ce at the Fermi level, which can make an insulator a metal. A partly filled 4f shell has several states in r²SCAN, and a calculation can end in one that is up to 0.1 eV per atom above the lowest.", "r²SCAN can give a metal moments that are too large, or that the real one lacks, and can choose the wrong order.", "The moment on Ce is the spin alone, without the orbital moment, which opposes the spin and is usually larger."], "caution": "Some of these results are doubtful; see the notes after them.", "values": {"formation_energy_eV_per_atom": -1.655, "energy_above_hull_meV_per_atom": 4, "cohesive_energy_eV_per_atom": 6.03, "band_gap_eV": 0.0, "states_at_fermi_level_per_eV_per_atom": 0.63, "unenhanced_sommerfeld_coefficient_mJ_per_K2_per_mol_of_atoms": 1.48, "density_g_per_cm3": 7.58, "volume_Å3_per_atom": 16.85, "magnetic_order": "ferromagnetic", "kind_of_order_is_decided_in_this_method": false, "net_moment_μB_per_formula_unit": 1.96, "dimensions_of_bonding": 3, "is_polar": false, "nearest_neighbours_Å": {"Ce–N": 2.49, "La–N": 2.64}, "neighbours": {"La": "6 N at 2.64 Å, 2 La at 3.62 Å and 10 Ce at 3.63 Å [LaN₆ octahedron, angles 86 to 94°]", "Ce1": "6 N (4 at 2.49 and 2 at 2.50 Å), 10 Ce (2 at 3.62 and 8 at 3.63 Å) and 2 La at 3.63 Å [CeN₆ octahedron, angles 87 to 93°]", "Ce2": "6 N (4 at 2.56 and 2 at 2.57 Å), 8 Ce (2 at 3.62 and 6 at 3.63 Å) and 4 La at 3.63 Å [CeN₆ octahedron, angles 87 to 93°]", "N1": "4 Ce (2 at 2.49 and 2 at 2.57 Å) and 2 La at 2.64 Å", "N2": "5 Ce (1 at 2.50 and 4 at 2.56 Å) and 1 La at 2.64 Å"}, "lowest_mixture_of_other_formulas": [{"formula": "CeN", "space_group": "Fm-3m", "share_of_atoms": 0.5, "formation_energy_eV_per_atom": -1.7, "structure_is_from": "the Materials Project"}, {"formula": "LaCeN2", "space_group": "R-3m", "share_of_atoms": 0.5, "formation_energy_eV_per_atom": -1.619, "structure_is_from": "the Materials Project"}], "energy_above_that_mixture_meV_per_atom": 4}, "structure": {"cell": {"a": 7.256, "b": 10.265, "c": 3.618}, "sites": [["La", "2a", 0, 0, 0], ["Ce", "2b", 0.5, 0, 0], ["Ce", "4f", 0.25, 0.25, 0.5], ["N", "4h", 0.2652, 0, 0.5], ["N", "4i", 0, 0.2568, 0]], "relaxed_in": "r²SCAN", "before_relaxation": {"source": "a calculated one from the Alexandria database", "space_group": "Cmmm", "cell": {"a": 7.232, "b": 10.221, "c": 3.608}, "sites": [["La", "2a", 0, 0, 0], ["Ce", "2b", 0.5, 0, 0], ["Ce", "4f", 0.25, 0.25, 0.5], ["N", "4h", 0.2662, 0, 0.5], ["N", "4i", 0, 0.2571, 0]]}}, "notes_on_the_results": {"notes": ["Through its 6 N, La shares edges with 2 La and 10 Ce, and corners with 6 Ce. Through its 6 N, Ce1 shares edges with 2 La and 10 Ce, and corners with 6 La. Through its 6 N, Ce2 shares edges with 4 La and 8 Ce, and corners with 6 Ce (Ce–N–Ce 175 to 177°).", "The relaxed crystal is itself among the listed phases, one from Alexandria.", "The magnetic order is undecided, since the lowest states are too close to rank with confidence."]}, "run_times": {"relaxation_and_ground_state": ["The learned potential PET-MAD, first guess at the structure, which DFT may not use (8 atoms): 11 s on 4 vCPUs (AMD EPYC).", "r²SCAN single point, 5 runs (8 atoms): from 16 s (336 k-points, light settings) to 35 s (384 k-points, spin-polarised, light settings) on 4 vCPUs (Intel Xeon), summing to 2.3 min.", "r²SCAN single point, 12 runs (spin-polarised): from 15 s (16 atoms, 192 k-points, light settings) to 85 s (32 atoms, 192 k-points) on 16 vCPUs (Intel Xeon), summing to 6.9 min.", "r²SCAN relaxation, 2 runs (spin-polarised): 26 s (8 atoms, 324 k-points, 5 steps) and 1.9 min (16 atoms, 384 k-points, 4 steps) on 16 vCPUs (Intel Xeon).", "r²SCAN single point with band energies (8 atoms, 768 k-points, bands at 272 k-points, spin-polarised): 14 s on 16 vCPUs (AMD EPYC).", "Together these used 2.7 vCPU-hours."]}}